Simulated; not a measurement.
{"step": "CCHCH2CHC* → CCHCHCHC* + H*", "face": "Pt(111)", "about": "Part of a network of reactions for the thermal atomic layer deposition of Pt on itself. The slab was cut from the crystal at rev-vdW-DF2's lattice (a = 3.954 Å), and is 6.8 Å thick, with its lowest 50% of atoms held. In rev-vdW-DF2's tests of this slab with Cl, CO and an adatom, a finer k-mesh than the energies' moved an energy of adsorption by up to 0.02 eV (1.5%), a wider cell (where the site was the same) by 0.03 eV (1.7%), and more held layers by 0.04 eV (2.7%), where the percentages are of those energies' mean size.", "method": "Plane-wave PAW DFT in our DFT code. rev-vdW-DF2 made the structures and vibrations, from starts that learned potentials proposed, and r²SCAN+rVV10, optB88-vdW and RPBE are single points on those structures. optB88-vdW is close kin to rev-vdW-DF2, so their agreement shows little, and RPBE has no dispersion, so it binds large fragments too weakly. A star marks what is adsorbed. Each fragment is alone in its cell on a clean face, where a film that grows is crowded and rough. Energies are electronic, with no zero-point energy unless they say so. The slab is Pt76, with its lowest 38 atoms held, in a cell of 1.29 nm² by 25 Å, with a dipole correction. Its k-mesh is 2×2 shifted for structures and 3×3 shifted for energies, which are extrapolated from a Gaussian smearing of 0.2 eV. Each energy had a search for lower electronic states. rev-vdW-DF2's also tested for a magnet, and the other methods have spin only where it found one. Wavenumbers are with the slab held still, so by the reduced mass the stretch of a bond to one of its atoms is too low, by up to about half where that atom is much the lighter. Reactants and products are each at their lowest found, and apart, from runs that aren't among those timed here. Atoms count as bonded within 1.22 times the sum of their covalent radii plus 0.1 Å, and hollows of different stacking aren't told apart.", "search": "The learned potential PET-MAD began 18 scans and 40 guesses with the bonds half made, and refined the lowest, which it also tried at 24 other places. Another learned potential climbed from 32 copies of the lowest tops. DFT tried 2 of the lowest paths, and a lower one may exist. Moves between sites and conformers are taken to be faster than the step. One calculator jumped between all these structures, which is the likely cause of any warning on its trajectory's energy.", "known_errors": ["Against 15 barriers of small molecules on Ru, Rh, Ir and NiAl, derived from measurements (three are those of functionals that match molecular beams, one of them RPBE), the mean absolute error was 0.41 eV (46% of the mean size) in rev-vdW-DF2, 0.50 (55%) in r²SCAN+rVV10, 0.35 (39%) in optB88-vdW and 0.16 (18%) in RPBE. On average rev-vdW-DF2 put the 7 from the gas 0.56 eV (77%) too low, the 5 splittings on the surface 0.29 eV (31%) too low and the 3 recombinations 0.28 eV (22%) too high. In rev-vdW-DF2, 29 differences between them of over 0.2 eV (0.87 on average) were 58% off, and 86% had the right sign. So rev-vdW-DF2 missed our pass mark (0.2 eV and 25%, with differences under 50% off and 85% right in sign). RPBE met it. Trends between faces are barely tested. No measured case had a halogen, a precursor or a large ligand, or was on Mo or a silicide.", "A random 162 steps were searched again on PET-MAD alone, about three times as hard and from another seed. In rev-vdW-DF2 its top was over 0.1 eV lower (about 14% of a typical barrier) in 24, and that much higher in 11. Only 10 of the lower ones were converged saddles that lead to the products, and those were at most 0.5 eV lower.", "As a test of the program alone, VASP made r²SCAN+rVV10 single points on the same structures for 1099 steps of smaller fragments without spin. Its barriers differed from our DFT code's by a mean 0.004 eV (0.6% of their mean size), and by at most 0.03."], "outcome": "The top is a saddle that was converged on DFT's forces, with a negative curvature along its mode. DFT relaxations from its two sides gave the structures before and after it. Those could stop at 0.05 eV/Å, so either may be a shelf and no true minimum.", "top_above_the_reactants_eV": {"rev-vdW-DF2": 1.16, "r²SCAN+rVV10": 1.22, "optB88-vdW": 1.19, "RPBE": 1.27, "range": "0.11 eV, 9% of their mean size (0.06 eV without RPBE)"}, "reaction_energy_eV": {"rev-vdW-DF2": 0.12, "r²SCAN+rVV10": 0.21, "optB88-vdW": 0.08, "RPBE": 0.0, "range": "0.21 eV, 205% of their mean size (0.13 eV without RPBE)", "signs": "too near zero to tell"}, "rates": {"about": "By transition-state theory, at kT/h over the highest in free energy of the top and the two sides, with no tunnelling, diffusion or count of equivalent paths. Where two fragments meet, a constant is per site, and is to be multiplied by both coverages. The adsorbate's atoms vibrate harmonically on a rigid slab, with imaginary modes and those under 50 cm⁻¹ raised to that, which understates the entropy of what is loosely bound.", "°C": [200, 300, 400], "forward": {"rev-vdW-DF2_zero_point_change_to_the_top_eV": -0.19, "rev-vdW-DF2_prefactor_over_the_top_at_300_°C_per_s": "7.8e+12", "log10_rate_constant_per_s": {"rev-vdW-DF2": [2.5, 4.4, 5.7], "r²SCAN+rVV10": [1.8, 3.8, 5.2], "optB88-vdW": [2.2, 4.1, 5.5], "RPBE": [1.3, 3.4, 4.9], "range": [1.2, 1.0, 0.8], "range_without_RPBE": [0.7, 0.6, 0.5]}}, "backward": {"rev-vdW-DF2_zero_point_change_to_the_top_eV": 0.0, "rev-vdW-DF2_prefactor_over_the_top_at_300_°C_per_s": "1.4e+12", "log10_rate_constant_per_s": {"rev-vdW-DF2": [1.1, 3.0, 4.4], "r²SCAN+rVV10": [1.4, 3.3, 4.6], "optB88-vdW": [0.3, 2.4, 3.8], "RPBE": [-1.3, 1.0, 2.7], "range": [2.7, 2.3, 1.9], "range_without_RPBE": [1.1, 0.9, 0.8]}}}, "in_rev-vdW-DF2": {"apart": {"CCHCH2CHC*": "C to 3 Pt (×2); C to 1 Pt (×2)", "CCHCHCHC*": "C to 3 Pt (×2)", "H*": "H to 3 Pt"}, "along_the_path": {"before": {"eV_against_the_top_on_the_structures_mesh": -1.16, "parting_C4–H6_Å": 1.1, "bonded": "C to 3 Pt (×2); C to 1 Pt (×2)"}, "top": {"eV_against_the_top_on_the_structures_mesh": 0.0, "parting_C4–H6_Å": 1.51, "bonded": "C to 3 Pt (×2); C to 1 Pt (×2); H to 1 Pt"}, "after": {"eV_against_the_top_on_the_structures_mesh": -1.02, "parting_C4–H6_Å": 3.94, "bonded": "C to 3 Pt (×2); H to 1 Pt"}}, "at_the_top": {"bonds_to_the_slab_Å": {"C1–Pt(s)": [1.98, 1.99, 2.12], "C2–Pt(s)": [2.22], "H6–Pt(s)": [1.8], "C7–Pt(s)": [2.22], "C9–Pt(s)": [1.98, 1.99, 2.12]}, "own_bonds_Å": {"C1–C2": 1.43, "C2–H3": 1.09, "C2–C4": 1.47, "C4–H5": 1.1, "C4–C7": 1.47, "C7–H8": 1.09, "C7–C9": 1.43}, "bader_charge_e": -0.26, "bader_charges_e": {"C1": -0.24, "C2": -0.03, "H3": 0.08, "C4": -0.03, "H5": 0.07, "H6": 0.08, "C7": -0.03, "H8": 0.08, "C9": -0.24}, "work_function_eV": {"clean": 5.95, "with_it": 5.15}, "d_band_centre_of_the_bonded_atoms_when_clean_eV": -2.18, "largest_move_of_a_slab_atom_Å": 0.25, "wavenumbers_cm-1": "1305i 235 257 323 363 410 430 446 500 554 636 775 814 832 890 904 913 1046 1124 1173 1176 1271 1342 1366 3019 3048 3050", "structure_Å": "C1 0.00 0.00 1.17; C2 -0.54 0.96 2.07; H3 -1.44 0.69 2.64; C4 0.14 2.19 2.50; H5 -0.13 2.55 3.50; H6 -0.65 3.25 1.75; C7 1.51 2.49 2.07; H8 2.03 3.27 2.64; C9 2.28 1.70 1.17; Pt(s) -0.64 -1.58 0.17; Pt(s) -1.10 1.35 -0.04; Pt(s) 1.71 0.07 0.15; Pt(s) -1.24 4.05 0.25; Pt(s) 1.30 3.13 -0.04; Pt(s) 3.97 1.85 0.15"}}, "run_times": ["a search for a fragment's poses with the learned potential PET-MAD (85 atoms): 705 s on 16 vCPUs (Intel Xeon).", "a search for a step's saddles with the learned potential PET-MAD (85 atoms): 1,266 s on 16 vCPUs (AMD EPYC).", "rev-vdW-DF2 search for a saddle and its ends in our DFT code, with the learned potential PET-MAD choosing the steps (85 atoms): 834 s on 16 vCPUs (AMD EPYC).", "rev-vdW-DF2 relaxation of a slab in our DFT code (76 atoms): 85 s on 16 vCPUs (Intel Xeon).", "rev-vdW-DF2 single point on a slab in our DFT code, with a search for lower electronic states, 3 runs (76 to 85 atoms): 26 to 1,162 s each on 16 vCPUs (AMD EPYC, Intel Xeon).", "r²SCAN+rVV10 single point on a slab in our DFT code, with a search for lower electronic states, 2 runs (76 to 85 atoms): 201 to 447 s each on 16 vCPUs (AMD EPYC, Intel Xeon).", "optB88-vdW single point on a slab in our DFT code, with a search for lower electronic states, 2 runs (76 to 85 atoms): 70 to 106 s each on 16 vCPUs (AMD EPYC).", "RPBE single point on a slab in our DFT code, with a search for lower electronic states, 2 runs (76 to 85 atoms): 66 to 88 s each on 16 vCPUs (AMD EPYC, Intel Xeon).", "searches for saddles and their ends with a learned potential, and not DFT (85 atoms): 18 s on one shared H100.", "rev-vdW-DF2 force constants of an adsorbate by finite differences in our DFT code, 2 runs (85 atoms): 599 to 1,285 s each on 16 vCPUs (AMD EPYC, Intel Xeon)."]}